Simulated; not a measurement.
{"formula": "YCdInS4", "space_group": "Imma", "property": "vacancy", "of": {"defect": "In vacancy", "charge": 0}, "method": {"name": "r²SCAN supercell, relaxed in a fixed cell", "program": "dft", "known_error": "In 25 pure metals the vacancy's energy was 0.3 eV from the measured one on average and up to 1.1 eV off, and five vacancies other than O's in compounds with a gap were 0.2 to 1.1 eV too low; no alloy or metallic compound was checked, and of magnetic compounds only two oxides, whose O vacancies were 0.3 and 0.9 eV too high."}, "notes": ["It is in a supercell of 70 atoms that repeats every 11.1 Å.", "In the compound the chemical potential of In is at most its element's, and wherever it is lower, the vacancy costs less by as much.", "Only the neutral defect was calculated, though in a crystal with a gap a charged one may cost less.", "The remaining notes are on the crystal's structure and ground state.", "The gap in r²SCAN is typically 20 to 30% too narrow, by our tests."], "values": {"formation_energy_with_its_atom_put_in_its_element_eV": 4.92, "the_same_with_no_atom_moved_eV": 6.51, "element_as": "tetragonal In (space group I4/mmm)", "change_of_net_moment_muB": 1.0}, "structure": {"cell": {"a": 7.812, "b": 7.873, "c": 11.12}, "sites": [["Y", "4a", 0, 0, 0], ["Cd", "4e", 0, 0.25, 0.6239], ["In", "4c", 0.25, 0.25, 0.25], ["S", "8h", 0, 0.0223, 0.2469], ["S", "8i", 0.2385, 0.25, 0.0109]], "relaxed_in": "r²SCAN", "starting_structure": "a calculated one from the Alexandria database"}, "ground_state": {"method": "r²SCAN", "program": "dft", "energy_above_hull_meV_per_atom": 31, "magnetic_order": "none"}, "notes_on_the_results": {"notes": ["Relaxing moves the nearest atoms: 6 S by between 0.16 Å inwards and 0.18 Å outwards. That counts only the distance from the site, and the whole move is up to 1.08 Å. The distances that shorten by 0.4 Å or more, to under 3.6 Å, are 1 S–S from 3.91 to 2.00 Å and 2 S–S from 4.04 to 3.54 Å.", "The crystal's gap in r²SCAN is 1.63 eV, and the vacancy leaves 1.0 empty states in it, about 0.5 eV above the valence band. Its filled levels lie up to about 0.2 eV above the valence band.", "A learned potential (PET-OMat) gave DFT its first guess. It also pushed the atoms around this vacancy to look for other minima, and the lowest that it reached in that way led DFT to the form that counts. Such a search can miss a still lower one. Six further starting structures for DFT had a new bond between two of the vacancy's anions, or one anion moved into the empty site. Those gave no clearly lower form. Also relaxed: the same site from a starting structure with bonded anions, 0.59 eV higher (its largest move is S's 2.15 Å, its shortest new contact is S–S at 2.07 Å and its highest filled level lies about 0.5 eV above the valence band); the same site from a starting structure with an anion in the empty site, 0.72 eV higher (its largest move is S's 2.31 Å, its shortest new contact is S–S at 2.07 Å and its highest filled level lies about 2.1 eV above the valence band); the same site from a starting structure with bonded anions, 0.76 eV higher (its largest move is S's 1.10 Å and its shortest new contact is S–S at 2.05 Å); the same site from a starting structure with bonded anions, 0.83 eV higher; the same site from the undistorted crystal, 1.36 eV higher."]}, "run_times": {"this_property": ["The learned potential PET-OMat, relaxations of a supercell with a vacancy (69 atoms, 1 defect position): 55 s on 16 vCPUs (AMD EPYC).", "r²SCAN relaxation in a fixed cell, 16 runs (4 k-points): from 18 s (69 atoms, 5 steps) to 2.8 min (69 atoms, spin-polarised, 10 steps) on 16 vCPUs, summing to 16 min.", "r²SCAN single point, 20 runs (69 atoms, spin-polarised): from 19 s (4 k-points) to 82 s (16 k-points) on 16 vCPUs, summing to 15 min.", "r²SCAN single point, 2 runs (14 atoms): 13 s (20 k-points) and 22 s (80 k-points) on 4 vCPUs (Intel Xeon).", "Together these used 8.4 vCPU-hours.", "Its runs, timed or not, include those on the perfect crystal, but not any shared ones behind its element's energy."]}}